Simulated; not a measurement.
{"formula": "SrPb2Sn3Te6", "space_group": "C2/m", "property": "Bader charges", "method": {"name": "r²SCAN+rVV10, with Bader's analysis of the density", "program": "our DFT code", "known_error": "In our tests on over 100 crystals, our DFT code's and VASP's mean charges of an element differed by 0.01 e in the median, and by about 0.3 e at most, in perchlorates, where our DFT code's match a calculation with all the electrons."}, "notes": ["Sites are numbered by element in the order of the structure's list, and are given only where an element's atoms differ by 0.05 e or more.", "A Bader charge is not an oxidation state: in a salt it's usually smaller, and in an alloy it also counts how the atoms share the space.", "Our own script averages the atoms' charges, and gives any maximum of the density on a bond between two like atoms of a non-metal or metalloid to those atoms.", "The values leave out spin–orbit coupling.", "The remaining notes are on the crystal's structure and ground state.", "The ground state's two gaps alone don't show whether spin–orbit coupling has inverted the bands.", "Without spin–orbit coupling, the gap in r²SCAN+rVV10 of a compound of Pb, Bi or Po can be far wider than the real one, as it is in PbTe and Bi₂Te₃.", "With spin–orbit coupling a gap in r²SCAN+rVV10 is usually too narrow, unless the bands are inverted, so it needn't be nearer the real one than the gap without."], "structure": {"cell": {"a": 19.908, "b": 4.555, "c": 9.14, "beta": 103.43}, "sites": [["Sr", "2a", 0, 0, 0], ["Pb", "4i", 0.333, 0, 0.6666], ["Sn", "2c", 0, 0, 0.5], ["Sn", "4i", 0.3335, 0, 0.1682], ["Te", "4i", 0.1654, 0, 0.5875], ["Te", "4i", 0.1702, 0, 0.0797], ["Te", "4i", 0.4985, 0, 0.2575]], "relaxed_in": "r²SCAN+rVV10", "starting_structure": "a calculated one from the Alexandria database"}, "values": {"mean_charges_e": {"Sr": 1.45, "Pb": 0.73, "Sn": 0.75, "Te": -0.86}, "charges_of_unlike_sites_e": {"Te1": -0.74, "Te2": -0.86, "Te3": -0.99}, "mean_basin_volumes_Å3": {"Sr": 20.4, "Pb": 28.1, "Sn": 25.9, "Te": 41.5}}, "ground_state": {"method": "r²SCAN+rVV10", "program": "our DFT code", "energy_above_hull_meV_per_atom": 26, "magnetic_order": "none"}, "run_times": {"this_property": ["Our DFT code, r²SCAN+rVV10 single point with Bader charges (12 atoms, 96 k-points): 23 s on 16 vCPUs (Intel Xeon)."]}}